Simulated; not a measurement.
{"title": "Fe dissolved in HfB₂", "series": ["Fe in conducting borides, oxides and phosphides, between the sites", "Fe in conducting borides, oxides and phosphides, on a metal's site", "Fe in conducting borides, oxides and phosphides, on a non-metal's site", "Guests in HfB₂, between the sites", "Guests in HfB₂, on the B site", "Guests in HfB₂, on the Hf site"], "method": "Plane-wave PAW DFT in our DFT code, in a neutral periodic cell of the ideal crystal, of fixed size, at 0 K, with no zero-point energy or spin–orbit coupling. The learned potential PET-OMat-S 1.0 proposed starting structures, and gives none of the values. r²SCAN relaxed them with quicker settings: a 2×2×2 k-mesh, a smearing of 0.2 eV, coarser grids, larger cores for a host's late metals, and plane waves that fade out around 390 eV. r²SCAN's energies are single points at those structures, on a 5×5×5 mesh (interpolated from a coarser one) with that cutoff at 510 eV and a search for lower electronic and magnetic states, and are extrapolated from a smearing of 0.1 eV to none. PBEsol, RPBE and optB86b-vdW gave single points on the coarse mesh, with spin only where r²SCAN has moments and with those structures stretched to each one's own lattice, and take r²SCAN's correction for the mesh.", "definitions": "A solution energy is that of putting one guest atom in the crystal, and is positive where that costs energy. The guest comes from body-centred cubic Fe, whose atoms' moments, in μB, are 2.6 in r²SCAN, 2.1 in PBEsol, 2.2 in RPBE and 2.1 in optB86b-vdW. A removed host atom goes to a reservoir at either of two limits. Each is where the host meets that pure element (hexagonal close-packed Hf; α-rhombohedral B) or, if that comes first, where the other element's vacancies cost nothing. Each method has its own limits, which are named as in r²SCAN. These are outer bounds, which ignore antisites, the host's other compounds and any that the guest would form. A relaxation volume is by how much the defect would swell the crystal at a fixed shape (which the bulk modulus also assumes), from the cell's pressure. The strain energy is roughly what that swelling would take off the solution energy, and hasn't been taken off. A route's highest saddle includes the making of any vacancy, and so is its activation energy in equilibrium, along its easiest direction. Routes and sites that aren't listed aren't compared, and may be lower.", "known_errors": "These solution energies haven't been checked against measurements. Interstitials' barriers in compounds haven't been checked against measurements. In compounds, activation energies were on average 51% off the measured ones, and 9 of 10 were too high. That misses our mark for the values. In tests, a final mesh 1.6 times as dense moved 9 solution energies by 0.03 eV on average (0.9% of their size, and 0.06 eV at most). Cells of twice the size moved 15 solution energies by 0.05 eV on average (1.4% of their size, and 0.19 eV at most). VASP in our DFT code's place moved 9 solution energies by 0.01 eV on average (0.3% of their size, and 0.03 eV at most).", "doubts": ["Some of these results are doubtful; see the notes after them."], "host": {"name": "HfB₂", "structure": "AlB₂ type", "space_group": "P6/mmm (191)", "r²SCAN lattice constants, Å": [3.137, 3.137, 3.479], "r²SCAN bulk modulus, GPa": 258, "supercell": "192 sites, at least 12.55 Å from their images", "formation energy, eV per atom": {"r²SCAN": -1.07, "PBEsol": -1.08, "RPBE": -0.98, "optB86b-vdW": -1.04}, "r²SCAN mean Bader charges, e": {"Hf": 1.7, "B": -0.85}, "r²SCAN chemical potentials, in eV from the pure elements'": {"Hf-rich": {"Hf": 0.0, "B": -1.6}, "B-rich": {"Hf": -3.21, "B": 0.0}}}, "sites": {"on the Hf site": {"solution energy, eV": {"against pure Hf": {"r²SCAN": 3.84, "PBEsol": 4.07, "RPBE": 3.61, "optB86b-vdW": 3.9}, "Hf-rich": {"r²SCAN": 3.84, "PBEsol": 4.07, "RPBE": 3.61, "optB86b-vdW": 3.9}, "B-rich": {"r²SCAN": 0.63, "PBEsol": 0.83, "RPBE": 0.68, "optB86b-vdW": 0.78}}, "agreement": "r²SCAN, PBEsol, RPBE and optB86b-vdW put its value against pure Hf from 3.61 to 4.07 eV, a spread of 12% of r²SCAN's value.", "in r²SCAN": {"guest's nearest atoms' distances, Å": {"B": [2.49, 2.49, 2.49, 2.49, 2.49, 2.49, 2.49, 2.49, 2.49, 2.5, 2.5, 2.5], "Hf": [3.11, 3.11, 3.11, 3.11, 3.12, 3.12]}, "guest's Bader charge, e": 0.89, "guest's Bader volume, Å³": 10.0, "guest's moment, μB": 3.19, "relaxation volume, Å³": -3.3, "those distances in the perfect crystal, Å": {"B": [2.51, 2.51, 2.51, 2.51, 2.51, 2.51, 2.51, 2.51, 2.51, 2.51, 2.51, 2.51], "Hf": [3.14, 3.14, 3.14, 3.14, 3.14, 3.14]}, "guest's distance from the site, Å": 0.0, "largest move of a host atom, Å": 0.02, "strain energy of the fixed cell, eV": 0.0, "atoms around the guest (x y z from it, Å)": "B -1.55 0.90 -1.73; B 0.00 1.79 -1.73; B 0.00 -1.79 -1.73; B -1.55 0.90 1.73; B -1.55 -0.90 -1.73; B 1.56 -0.90 -1.73; B 0.00 1.79 1.73; B -1.55 -0.90 1.74; B 0.00 -1.79 1.73; B 1.56 0.90 -1.73; B 1.56 -0.90 1.73; B 1.56 0.90 1.73; Hf -3.11 0.00 0.00; Hf -1.55 -2.70 0.00; Hf -1.55 2.70 0.00; Hf 1.56 2.70 0.00; Hf 1.56 -2.70 0.00; Hf 3.12 0.00 0.00; Hf 0.00 0.00 -3.49; Hf 0.00 0.00 3.50"}}, "on the B site": {"solution energy, eV": {"against pure B": {"r²SCAN": 4.34, "PBEsol": 4.01, "RPBE": 3.88, "optB86b-vdW": 3.93}, "Hf-rich": {"r²SCAN": 2.74, "PBEsol": 2.39, "RPBE": 2.42, "optB86b-vdW": 2.37}, "B-rich": {"r²SCAN": 4.34, "PBEsol": 4.01, "RPBE": 3.88, "optB86b-vdW": 3.93}}, "agreement": "r²SCAN, PBEsol, RPBE and optB86b-vdW put its value against pure B from 3.88 to 4.34 eV, a spread of 11% of r²SCAN's value.", "in r²SCAN": {"guest's nearest atoms' distances, Å": {"B": [1.92, 1.92, 2.0]}, "guest's Bader charge, e": -0.74, "guest's Bader volume, Å³": 11.6, "guest's moment, μB": 1.45, "relaxation volume, Å³": 10.8, "guest's moment in the other methods, μB": {"PBEsol": 0.15, "RPBE": 0.74, "optB86b-vdW": 0.37}, "those distances in the perfect crystal, Å": {"B": [1.81, 1.81, 1.81]}, "guest's distance from the site, Å": 0.08, "largest move of a host atom, Å": 0.15, "strain energy of the fixed cell, eV": 0.05, "atoms around the guest (x y z from it, Å)": "B 1.70 -0.89 0.00; B -1.70 -0.89 0.00; B 0.00 2.00 0.00; Hf 0.00 -1.76 1.78; Hf 0.00 -1.75 -1.78; Hf 1.58 1.01 1.75; Hf 1.58 1.01 -1.75; Hf -1.59 1.01 1.75; Hf -1.59 1.01 -1.75; B 1.60 -2.66 0.00; B -1.60 -2.66 0.00; B 3.18 0.07 0.00; B -3.18 0.07 0.00; B 1.57 2.84 0.00; B -1.58 2.84 0.00; B 0.00 0.09 3.47; B 0.00 0.09 -3.48"}}, "added, as an interstitial": {"solution energy, eV": {"r²SCAN": 8.08, "PBEsol": 7.61, "RPBE": 7.26, "optB86b-vdW": 7.39}, "agreement": "r²SCAN, PBEsol, RPBE and optB86b-vdW put it from 7.26 to 8.08 eV, a spread of 10% of r²SCAN's value.", "in r²SCAN": {"form": "The guest is on a site of B, 0.12 Å from its centre. Empty or shared site: B (1.7 Å from the guest). An atom of B (1.9 Å from the guest) lies off the sites, 1.46 Å from an atom of B. An atom of B (1.9 Å from the guest) lies off the sites, 1.46 Å from an atom of B.", "guest's nearest atoms' distances, Å": {"B": [1.91, 1.91, 1.97, 1.98]}, "guest's moment, μB": 0.89, "relaxation volume, Å³": 22.3, "atoms around the guest (x y z from it, Å)": "B -0.73 1.76 0.00; B 0.73 1.76 0.00; B 1.67 -1.05 0.00; B -1.67 -1.05 0.00; Hf 0.00 -1.91 1.73; Hf 0.00 -1.91 -1.73; Hf 1.67 0.76 1.81; Hf 1.67 0.76 -1.81; Hf -1.67 0.76 1.81; Hf -1.67 0.76 -1.81; B 3.21 -0.13 0.00; B -3.21 -0.13 0.00; B 1.60 -2.84 0.00; B -1.60 -2.84 0.00; B 1.90 2.73 0.00; B -1.90 2.73 0.00; B 0.00 -0.12 3.48; B 0.00 -0.12 -3.48", "strain energy of the fixed cell, eV": 0.21}}}, "compared": {"Hf-rich": {"lowest of these sites": {"r²SCAN": "B site", "PBEsol": "B site", "RPBE": "B site", "optB86b-vdW": "B site"}, "each route's highest saddle over the guest on its lowest site, eV": {"as an interstitial": {"r²SCAN": 6.89, "PBEsol": 6.53, "RPBE": 6.57, "optB86b-vdW": 6.48}, "by Hf vacancies": {"r²SCAN": 10.87, "PBEsol": 11.92, "RPBE": 10.36, "optB86b-vdW": 11.24}}, "lowest of these routes": {"r²SCAN": "as an interstitial", "PBEsol": "as an interstitial", "RPBE": "as an interstitial", "optB86b-vdW": "as an interstitial"}}, "B-rich": {"lowest of these sites": {"r²SCAN": "Hf site", "PBEsol": "Hf site", "RPBE": "Hf site", "optB86b-vdW": "Hf site"}, "each route's highest saddle over the guest on its lowest site, eV": {"as an interstitial": {"r²SCAN": 9.0, "PBEsol": 8.09, "RPBE": 8.31, "optB86b-vdW": 8.07}, "by Hf vacancies": {"r²SCAN": 6.56, "PBEsol": 7.02, "RPBE": 6.23, "optB86b-vdW": 6.58}}, "lowest of these routes": {"r²SCAN": "by Hf vacancies", "PBEsol": "by Hf vacancies", "RPBE": "by Hf vacancies", "optB86b-vdW": "by Hf vacancies"}}}, "notes_on_the_results": {"doubts": ["In r²SCAN the guest and a vacancy on the Hf sites still repel by 0.21 eV when 5.43 Å apart. If that comes from the cell's size, that site's solution, binding and activation energies are off by up to as much.", "The guest's moment in the lowest interstitial differs between the two meshes, so the other methods' correction for the mesh is doubtful.", "The route as an interstitial has doubts, which its own record lists.", "The route by Hf vacancies has doubts, which its own record lists."]}, "run_times": ["r²SCAN relaxation of the perfect supercell, in our DFT code (192 atoms): 156 s on 16 vCPUs (AMD EPYC).", "r²SCAN single points at the full cutoff, on the fine mesh with a search for lower electronic states, and on the coarse mesh, in our DFT code (192 atoms): 984 s on 32 vCPUs (AMD EPYC).", "single points in PBEsol, RPBE, optB86b-vdW, in our DFT code (192 atoms): 510 s on 8 vCPUs (AMD EPYC).", "relaxations of a reference crystal or molecule in each functional, in our DFT code, 8 runs (2 to 36 atoms): 9 to 60 s each on 8 vCPUs (AMD EPYC, Intel Xeon).", "a search for single sites' forms with the learned potential PET-OMat-S 1.0, which only proposes structures, 2 runs (192 atoms): 128 to 173 s each on 4 vCPUs (AMD EPYC).", "r²SCAN relaxations of one site, in our DFT code, 2 runs (192 atoms): 867 to 1,620 s each on 8 vCPUs (Intel Xeon 6975P-C).", "r²SCAN single points at the full cutoff, on the fine mesh with a search for lower electronic states, and on the coarse mesh, in our DFT code, 6 runs (192 to 193 atoms): 52 to 124 s each on one H100.", "single points in PBEsol, RPBE, optB86b-vdW, in our DFT code, 3 runs (192 to 193 atoms): 54 to 107 s each on one H100.", "a search for forms and paths with the learned potential PET-OMat-S 1.0, which only proposes structures (193 atoms): 1,491 s on 8 vCPUs (AMD EPYC).", "a stretch of the search for the lowest path, which is many r²SCAN relaxations and elastic bands, in our DFT code (193 atoms): 501 s on one H100."]}